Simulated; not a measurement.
{"title": "SiH₄(g) → SiH₃* + H*, at the two atoms of one dimer (bare Ge and bare P) on Ge(001)-2×1", "sort": "dissociative adsorption", "process": "epitaxy on Ge from the vapour, or its doping, pretreatment or contamination", "equation": "SiH₄(g) → SiH₃* + H*", "surface": "Ge(001)-2×1: rows of dimers, eight to a cell. It is clean. The site is the two atoms of one dimer (Ge and P), which are bare. In the equation, * marks a group on the surface.", "molecules": ["silane"], "series": [{"series": "dissociative adsorption, as the site's atoms change (reaction: SiH₄(g) → SiH₃* + H*; crystal: Ge; face: (001)-2×1; cover of the other sites: none; site: the two atoms of one dimer)", "what_changes": "the site's atoms", "here": "at the two atoms of one dimer (bare Ge and bare P)"}, {"series": "dissociative adsorption, as the reaction changes (crystal: Ge; face: (001)-2×1; cover of the other sites: none; at the two atoms of one dimer (bare Ge and bare P))", "what_changes": "the reaction", "here": "SiH₄(g) → SiH₃* + H*"}], "method": {"slab": "The slab has 7 atomic layers, and was built at the bulk's r²SCAN+rVV10 lattice constants. Its lowest two layers are held, as is the underside's ending of H. The top's reconstruction and cover were chosen, and weren't tested against others. For this record DFT relaxed all but the 64 held atoms of the slab's 144 (Ge₁₁₁PH₃₂), in a periodic cell of 16.00 by 16.00 Å at 90° (2.56 nm²) that is 25 Å high.", "dft": "Plane-wave PAW DFT in our DFT code, with a cutoff of 510 eV (around which the plane waves fade out), the single k-point (0.25, 0.25), Gaussian smearing of 0.02 eV and a dipole correction. Each gas is one molecule in a box, at the same cutoff. Structures were converged on r²SCAN+rVV10's own forces, to 0.03 eV/Å unless a doubt says otherwise, by our optimiser, in which a learned potential only chooses the next point. Each energy is then a single point with a search for lower electronic states, magnetic ones included. The values in HSE06-D3(BJ), rev-vdW-DF2 and RPBE are such single points on r²SCAN+rVV10's structures, and not those methods' own minima or saddles. RPBE has no dispersion term, so can put a state that dispersion binds, as it does a large adsorbed molecule, far too high.", "search": "Paths were searched with the potential PET-MAD (PET-MAD-S 1.6, learned from r²SCAN without spin), with D3(BJ) added. From 2 choices of reacting atoms it relaxed 202 poses with the bonds half made, tried to climb from 24 of them to saddles, and drove the bonds from 20 other starts, and found 30 paths, repeats included. The choices were of these sorts: SiH₃ goes to the Ge atom and H to the P atom; SiH₃ goes to the P atom and H to the Ge atom. Some of those tries were on this slab with its other bare atoms of group IV capped by H, since the potential can let them catch the fragments. A saddle from there was only a first guess on the bare slab. 3 of the lowest paths were then tried in DFT. The record gives one that runs downhill from the gas if there is one, and otherwise the lowest, preferring those without side reactions. Each saddle has a negative curvature in DFT, and was followed down on both sides. A lower path, or another reaction altogether, may exist. Any barrier between the gas and the path's start wasn't searched for in DFT.", "zero_point_terms": "They are harmonic, from the vibrations of 11 atoms at and around the reacting bonds, with all the others held. Each is for r²SCAN+rVV10's own states, and needn't suit a method whose value is between others.", "warnings": "The optimiser's points go through the program's interface for dynamics, which can warn of a trajectory's energy whenever the search jumps to an unrelated structure. A real change of electronic state at a given structure shows against its single point, and is then listed as a doubt."}, "known_errors": ["This sort of step missed our check against measurements. Against 3 measured activation energies of hydrides' and HCl's sticking on Si(001) and Ge(001), with zero-point terms added and the lowest of our mechanisms for each, r²SCAN+rVV10 was off by 0.33 eV on average (98% of their mean size), and too low in each. On the same structures the error was 0.26 eV (77%) in HSE06-D3(BJ), 0.21 eV (62%) in rev-vdW-DF2, 0.19 eV (57%) in RPBE. An apparent activation energy of sticking is only a rough measure of the saddle's energy from the gas.", "In 94 random steps of this kind, a second search with two to four times the tries found a path more than 0.1 eV lower, or one with no barrier, in 6, where barriers averaged 1.0 eV. Six slower ones hadn't ended, and neither search can find a mechanism that wasn't among its routes.", "On our structures, mostly of non-metals, VASP's single points repeated 133 of r²SCAN+rVV10's barriers to 0.008 eV on average (1% of their mean size), and 159 reaction energies to 0.012 eV (1%). A finer k-mesh moved such values by under 0.01 eV on average (under 1%), and by 0.17 eV at most.", "Energies are electronic ones, extrapolated to no smearing, with no zero-point, thermal or entropy terms and no spin–orbit coupling. They hold for this slab and coverage, and the slab's size wasn't varied for this case."], "reacting_bonds": {"site_and_mechanism": "SiH₃ goes to the P atom and H to the Ge atom", "bonds_to_form": ["Si145–P12", "H146–Ge11"], "bonds_to_break": ["Si145–H146"]}, "outcome": "One saddle was found on the path.", "values": [{"quantity": "barrier", "definition": "The energy of the saddle less that of the adsorbed complex. The path itself starts 0.11 eV above the latter, and no barrier between those two was calculated.", "eV": {"r²SCAN+rVV10": 0.52, "HSE06-D3(BJ)": 0.55, "rev-vdW-DF2": 0.53, "RPBE": 0.41}, "agreement": "The slab's 3 methods with dispersion span 0.03 eV, or 6% of r²SCAN+rVV10's value.", "zero_point_term_to_add_eV": {"r²SCAN+rVV10": -0.02}}, {"quantity": "saddle's energy from the gas", "definition": "The energy of the saddle less that of the reactants apart. It's negative where the saddle lies below the gas's level.", "eV": {"r²SCAN+rVV10": 0.11, "HSE06-D3(BJ)": 0.0, "rev-vdW-DF2": 0.22, "RPBE": 0.54}, "agreement": "The slab's 3 methods with dispersion span 0.22 eV, or 200% of r²SCAN+rVV10's value. RPBE, without dispersion, has the same sign as r²SCAN+rVV10.", "zero_point_term_to_add_eV": {"r²SCAN+rVV10": 0.01}}, {"quantity": "reverse barrier", "definition": "The energy of the saddle less that of the path's end.", "eV": {"r²SCAN+rVV10": 1.43, "HSE06-D3(BJ)": 1.48, "rev-vdW-DF2": 1.32, "RPBE": 1.29}, "agreement": "The slab's 3 methods with dispersion span 0.16 eV, or 11% of r²SCAN+rVV10's value.", "zero_point_term_to_add_eV": {"r²SCAN+rVV10": -0.05}}, {"quantity": "largest rise", "definition": "Each method's own largest rise from one state to a later one, between the reactants and the products, among the states that it calculated. In r²SCAN+rVV10 it's from the adsorbed complex to the saddle.", "eV": {"r²SCAN+rVV10": 0.52, "HSE06-D3(BJ)": 0.55, "rev-vdW-DF2": 0.53, "RPBE": 0.54}, "agreement": "The slab's 3 methods with dispersion span 0.03 eV, or 6% of r²SCAN+rVV10's value.", "zero_point_term_to_add_eV": {"r²SCAN+rVV10": -0.02}}, {"quantity": "adsorption energy", "definition": "The energy of the adsorbed complex less that of the reactants apart. It's negative where the gas binds, before it reacts. Only places near the reacting sites were searched.", "eV": {"r²SCAN+rVV10": -0.4, "HSE06-D3(BJ)": -0.55, "rev-vdW-DF2": -0.3, "RPBE": 0.12}, "agreement": "The slab's 3 methods with dispersion agree on the sign, and span 0.25 eV, or 63% of r²SCAN+rVV10's value. RPBE, without dispersion, has the opposite sign to r²SCAN+rVV10.", "zero_point_term_to_add_eV": {"r²SCAN+rVV10": 0.03}}, {"quantity": "reaction energy", "definition": "The energy of the path's end less that of the reactants apart. It's negative where the step releases energy. The product is the minimum in which this path ends, and may not be the lowest.", "eV": {"r²SCAN+rVV10": -1.32, "HSE06-D3(BJ)": -1.48, "rev-vdW-DF2": -1.1, "RPBE": -0.75}, "agreement": "The slab's 3 methods with dispersion agree on the sign, and span 0.38 eV, or 29% of r²SCAN+rVV10's value. RPBE, without dispersion, has the same sign as r²SCAN+rVV10.", "zero_point_term_to_add_eV": {"r²SCAN+rVV10": 0.05}}], "rate_constants": {"about": "log₁₀ of rates in s⁻¹ over one saddle at one site, by harmonic transition-state theory. Each takes its method's energies, and r²SCAN+rVV10's quantum vibrations of the atoms that the zero-point terms cover, with those under 50 cm⁻¹ raised to that. The spread is that of the methods with dispersion. It isn't the whole error, since tunnelling, other paths, anharmonic motion and the other atoms' entropy are left out. None is given where a barrier is too low for the theory, or from a molecule that the method binds by under 3kT. They haven't been checked against measurements, and aren't rates of growth or etching.", "tables": [{"of": "From the gas over the saddle. It's for a free site and an ideal gas at 1 Torr, and holds while adsorbed molecules mostly desorb again. None is given where they would mostly fill the site.", "rates": [{"celsius": 300, "log10_per_second": {"r²SCAN+rVV10": 1.3, "HSE06-D3(BJ)": 2.2, "rev-vdW-DF2": 0.3, "RPBE": -2.5}, "spread_in_decades": 1.9}, {"celsius": 400, "log10_per_second": {"r²SCAN+rVV10": 1.5, "HSE06-D3(BJ)": 2.3, "rev-vdW-DF2": 0.7, "RPBE": -1.7}, "spread_in_decades": 1.6}, {"celsius": 500, "log10_per_second": {"r²SCAN+rVV10": 1.7, "HSE06-D3(BJ)": 2.4, "rev-vdW-DF2": 0.9, "RPBE": -1.1}, "spread_in_decades": 1.5}]}, {"of": "From the adsorbed complex over the saddle. The molecule can desorb instead, so this doesn't rank gases by how readily they react.", "rates": [{"celsius": 300, "log10_per_second": {"r²SCAN+rVV10": 7.6, "HSE06-D3(BJ)": 7.3, "rev-vdW-DF2": 7.5, "RPBE": null}, "spread_in_decades": 0.3}, {"celsius": 400, "log10_per_second": {"r²SCAN+rVV10": 8.2, "HSE06-D3(BJ)": 8.0, "rev-vdW-DF2": 8.1, "RPBE": null}, "spread_in_decades": 0.2}, {"celsius": 500, "log10_per_second": {"r²SCAN+rVV10": 8.7, "HSE06-D3(BJ)": 8.5, "rev-vdW-DF2": 8.6, "RPBE": null}, "spread_in_decades": 0.2}]}, {"of": "Backwards from the path's end over the saddle.", "rates": [{"celsius": 300, "log10_per_second": {"r²SCAN+rVV10": 0.5, "HSE06-D3(BJ)": 0.1, "rev-vdW-DF2": 1.4, "RPBE": 1.7}, "spread_in_decades": 1.3}, {"celsius": 400, "log10_per_second": {"r²SCAN+rVV10": 2.3, "HSE06-D3(BJ)": 2.0, "rev-vdW-DF2": 3.1, "RPBE": 3.4}, "spread_in_decades": 1.1}, {"celsius": 500, "log10_per_second": {"r²SCAN+rVV10": 3.7, "HSE06-D3(BJ)": 3.4, "rev-vdW-DF2": 4.4, "RPBE": 4.6}, "spread_in_decades": 1.0}]}]}, "notes": ["HSE06-D3(BJ)'s values are less sure, since the program warned of the surface before the step and the adsorbed complex (gap may close, dispersion reference change)."], "states": {"about": "All of these are r²SCAN+rVV10's, unless a key names another method. An atom's number is its place in the cell, and a bonded neighbour is any atom within about 1.3 times the sum of the covalent radii, which at a saddle can be a mere contact. Energies count from the surface before the step, with any arriving gas far away. An imaginary wavenumber is from DFT's curvature along a direction that the optimiser's model gave, so its size is a lower limit. Stiff vibrations are the harmonic ones above 1300 cm⁻¹, of the atoms around the reacting bonds alone. Bader's charges are left out where their basins were doubtful, and on a slab with covalent bonds between like atoms, where their signs can mislead. Löwdin's are on another scale, and are too positive by the electrons that their orbitals miss, as their mean shows. Atoms' moments are Hirshfeld's. A slab's gap and edges are those of the whole thin slab at its k-points, surface states and underside included, so they aren't the material's own. Those points omit Γ, so they can overstate even the slab's gap, and serve only to compare states. Where a molecule has no bound empty level, its LUMO is a state of its box. The dipole is the whole cell's, and is positive where its positive end is on top.", "in_order": [{"state": "the surface before the step", "is": "a minimum", "bonded_neighbours_Å": {"Ge11": "P12 2.35, Ge23 2.44, Ge27 2.44", "P12": "Ge11 2.35, Ge28 2.39, Ge24 2.39"}, "loewdin_charges_e": {"Ge11": 0.17, "P12": -0.09, "mean of all atoms": 0.03}, "moments_muB": {"cell": 1.0, "Ge11": 0.24, "Ge8": 0.16, "Ge16": 0.16}, "gap_eV": {"r²SCAN+rVV10": 0.25, "HSE06-D3(BJ)": 0.4}, "band_edges_from_the_vacuum_eV": {"r²SCAN+rVV10": {"highest_filled": -4.67, "lowest_empty": -4.42}, "HSE06-D3(BJ)": {"highest_filled": -4.57, "lowest_empty": -4.17}}, "dipole_e_Å": -0.16}, {"state": "the arriving gas", "is": "a molecule of SiH₄", "lengths_Å": {"Si145–H146": 1.48}, "stiff_vibrations_per_cm": [2237, 2242, 2243, 2244], "bonded_neighbours_Å": {"Si145": "H148 1.48, H147 1.48, H146 1.48, H149 1.48", "H146": "Si145 1.48"}, "loewdin_charges_e": {"Si145": 0.56, "H146": -0.08, "mean of all atoms": 0.05}, "homo_lumo_gap_eV": {"r²SCAN+rVV10": 8.81, "HSE06-D3(BJ)": 9.0}}, {"state": "the adsorbed complex", "is": "a minimum off the path, the lowest that was found with the gas whole, which may lie at another site", "energy_eV": -0.4, "lengths_Å": {"Si145–H146": 1.48, "H149–Ge16": 2.01, "Si145–Ge16": 3.15}, "stiff_vibrations_per_cm": [1882, 2236, 2260, 2271], "bonded_neighbours_Å": {"Ge16": "Ge32 2.48, Ge28 2.48, Ge15 2.55", "Si145": "H147 1.48, H148 1.48, H146 1.48, H149 1.53", "H146": "Si145 1.48", "H149": "Si145 1.53"}, "loewdin_charges_e": {"Ge16": 0.18, "Si145": 0.62, "H146": -0.04, "H149": -0.08, "mean of all atoms": 0.03}, "moments_muB": {"cell": 1.0, "Ge11": 0.52}, "gap_eV": {"r²SCAN+rVV10": 0.45, "HSE06-D3(BJ)": 0.76}, "dipole_e_Å": 0.04}, {"state": "the path's start", "is": "a minimum", "energy_eV": -0.29, "lengths_Å": {"Si145–P12": 3.62, "H146–Ge11": 2.03, "Si145–H146": 1.53}}, {"state": "the saddle", "is": "a saddle", "energy_eV": 0.11, "lengths_Å": {"Si145–P12": 2.6, "H146–Ge11": 1.69, "Si145–H146": 1.73}, "angles_deg": {"H146–Si145–P12": 76, "Si145–H146–Ge11": 126}, "imaginary_wavenumber_per_cm": 198, "stiff_vibrations_per_cm": [1543, 2120, 2182, 2230], "bonded_neighbours_Å": {"Ge11": "H146 1.69, P12 2.41, Ge23 2.47, Ge27 2.48", "P12": "Ge24 2.37, Ge28 2.41, Ge11 2.41, Si145 2.60", "Si145": "H149 1.48, H148 1.49, H147 1.50, H146 1.73, P12 2.60", "H146": "Ge11 1.69, Si145 1.73"}, "loewdin_charges_e": {"Ge11": 0.22, "P12": -0.09, "Si145": 0.62, "H146": -0.07, "mean of all atoms": 0.03}, "moments_muB": {"cell": 1.0, "Ge16": 0.54}, "gap_eV": {"r²SCAN+rVV10": 0.44, "HSE06-D3(BJ)": 0.75}, "dipole_e_Å": -0.07}, {"state": "the path's end", "is": "a minimum", "energy_eV": -1.32, "lengths_Å": {"Si145–P12": 2.25, "H146–Ge11": 1.55, "Si145–H146": 3.4}, "stiff_vibrations_per_cm": [2019, 2212, 2226, 2240], "bonded_neighbours_Å": {"Ge11": "H146 1.55, P12 2.45, Ge23 2.47, Ge27 2.48", "P12": "Si145 2.25, Ge24 2.39, Ge28 2.42, Ge11 2.45", "Si145": "H149 1.48, H147 1.48, H148 1.48, P12 2.25", "H146": "Ge11 1.55"}, "loewdin_charges_e": {"Ge11": 0.15, "P12": 0.02, "Si145": 0.54, "H146": -0.03, "mean of all atoms": 0.03}, "moments_muB": {"cell": 1.0, "Ge16": 0.54}, "gap_eV": {"r²SCAN+rVV10": 0.47, "HSE06-D3(BJ)": 0.78}, "dipole_e_Å": 0.0}]}, "structures": {"about": "Positions in Å of the reacting groups and the atoms that hold them, with the vacuum along +z. The slab is periodic in its plane, so two bonded atoms may be printed a cell apart. The minima and saddles are r²SCAN+rVV10's.", "the path's start": "Ge11 8.95 8.01 14.84; P12 11.28 8.01 15.31; Ge23 8.13 5.81 14.08; Ge24 11.87 6.11 14.02; Ge27 8.14 10.22 14.09; Ge28 11.86 9.98 14.05; Si145 9.03 8.08 18.14; H146 8.36 8.02 16.77; H147 7.92 8.12 19.13; H148 9.84 6.85 18.28; H149 9.85 9.30 18.18", "the saddle": "Ge11 8.84 8.01 14.96; P12 11.24 8.01 15.18; Ge23 8.13 5.82 14.07; Ge24 11.88 6.06 13.99; Ge27 8.14 10.23 14.10; Ge28 11.87 10.03 14.03; Si145 10.33 7.76 17.60; H146 8.91 7.96 16.65; H147 9.28 7.59 18.65; H148 11.08 6.48 17.65; H149 11.05 9.00 17.98", "the path's end": "Ge11 8.75 8.00 15.19; P12 11.20 8.01 15.06; Ge23 8.14 5.87 14.10; Ge24 11.88 6.00 13.97; Ge27 8.15 10.16 14.13; Ge28 11.86 10.08 14.00; Si145 11.98 7.94 17.16; H146 8.61 7.97 16.73; H147 11.52 6.67 17.77; H148 13.46 7.97 17.10; H149 11.46 9.11 17.90"}, "run_times": ["relaxations with the learned potential PET-MAD and D3(BJ) (144 atoms): 40 s on 8 vCPUs (AMD EPYC).", "a run of our DFT code that needed more memory, 10 runs (144 to 149 atoms): 401 to 1,071 s each on 16 vCPUs (AMD EPYC, Intel Xeon).", "r²SCAN+rVV10 relaxation in our DFT code, with the learned potential PET-MAD choosing the steps, 5 runs (144 to 149 atoms): 267 to 1,047 s each on 32 vCPUs (AMD EPYC, Intel Xeon).", "r²SCAN+rVV10 single point in our DFT code, with a search for lower electronic states, 9 runs (144 to 149 atoms): 416 to 1,913 s each on 16 vCPUs (AMD EPYC, Intel Xeon).", "r²SCAN+rVV10 relaxation in our DFT code, with the learned potential PET-MAD choosing the steps (144 atoms): 626 s on 16 vCPUs (AMD EPYC).", "search for the step's paths with the learned potential PET-MAD and D3(BJ), 2 runs (149 to 163 atoms): 1,744 to 2,771 s each on 16 vCPUs (AMD EPYC, Intel Xeon).", "r²SCAN+rVV10 relaxation of a molecule in our DFT code, with the learned potential PET-MAD choosing the steps (5 atoms): 19 s on 8 vCPUs (AMD EPYC).", "r²SCAN+rVV10 single point of a molecule in our DFT code, with a search for lower electronic states (5 atoms): 20 s on 8 vCPUs (AMD EPYC).", "r²SCAN+rVV10 search for saddles and their ends in our DFT code, with the learned potential PET-MAD choosing the steps (149 atoms): 3,776 s on 32 vCPUs (Intel Xeon).", "rev-vdW-DF2 single point of a molecule in our DFT code, with a search for lower electronic states (5 atoms): 10 s on 8 vCPUs (AMD EPYC).", "RPBE single point of a molecule in our DFT code, with a search for lower electronic states (5 atoms): 6 s on 8 vCPUs (AMD EPYC).", "HSE06-D3(BJ) single point of a molecule in our DFT code, with a search for lower electronic states (5 atoms): 15 s on 8 vCPUs (AMD EPYC).", "rev-vdW-DF2 single point in our DFT code, with a search for lower electronic states (144 atoms): 934 s on 16 vCPUs (Intel Xeon).", "RPBE single point in our DFT code, with a search for lower electronic states (144 atoms): 420 s on 16 vCPUs (AMD EPYC).", "HSE06-D3(BJ) single point in our DFT code, with a search for lower electronic states (144 atoms): 40 s on one H100.", "rev-vdW-DF2 single points on 3 structures in our DFT code, with a search for lower electronic states (149 atoms): 869 s on 16 vCPUs (AMD EPYC).", "RPBE single points on 3 structures in our DFT code, with a search for lower electronic states (149 atoms): 989 s on 16 vCPUs (Intel Xeon).", "HSE06-D3(BJ) single points on 3 structures in our DFT code, with a search for lower electronic states (149 atoms): 135 s on one H100.", "r²SCAN+rVV10 force constants by finite differences in our DFT code, 4 runs (144 to 149 atoms): 1,595 to 7,563 s each on 32 vCPUs (AMD EPYC, Intel Xeon).", "r²SCAN+rVV10 force constants by finite differences in our DFT code (5 atoms): 48 s on 8 vCPUs (AMD EPYC)."]}